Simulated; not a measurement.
{"formula": "TiTe3O8", "space_group": "Ia-3", "property": "large polarons", "method": {"name": "r²SCAN, by Fröhlich's model and Feynman's solution of it, from the band masses, the Born charges and the vibrations at Γ", "program": "dft", "known_error": "In our tests on six simple semiconductors and halides, the electrons' coupling lay within 20% of the value that follows from measurements in five (listed by Devreese, arXiv:cond-mat/0004497) and was half of it in CuCl (whose measured phonon we took from memory), and holes, edges of d or f bands and compounds of Pb, Bi or Po weren't tested."}, "notes": ["Spin–orbit coupling is left out. Where an edge is made of the levels of Te, other than s levels, it can change that carrier's mass severalfold, and the other values change with the mass.", "Masses are in electron masses, at the polar phonons' energy from each band edge, and α is the Fröhlich coupling. The model leaves out short-range forces, which can trap a carrier whatever its α.", "Here k is in the reciprocal vectors of the cell that is given.", "The remaining notes are on the crystal's structure and ground state.", "In a wide-gap oxide of Ti, V, Nb, Ta, Mo or W, the gap in r²SCAN is typically 0 to 15% below the measured edge of absorption, by our tests."], "caution": "Some of these results are doubtful; see the notes after them.", "values": {"electron_frohlich_coupling": 3.97, "electron_polaron_binding_meV": 246, "electron_polaron_mass_m_e": null, "hole_frohlich_coupling": 8.49, "hole_polaron_binding_meV": null, "hole_polaron_mass_m_e": null, "mean_longitudinal_polar_phonon_meV": 59}, "structure": {"cell": {"a": 11.061}, "sites": [["Ti", "8a", 0, 0, 0], ["Te", "24d", 0.2071, 0, 0.25], ["O", "16c", 0.1721, 0.1721, 0.1721], ["O", "48e", 0.061, 0.1334, 0.599]], "relaxed_in": "r²SCAN", "starting_structure": "a measured one from the Crystallography Open Database"}, "ground_state": {"method": "r²SCAN", "program": "dft", "energy_above_hull_meV_per_atom": 0, "magnetic_order": "none"}, "notes_on_the_results": {"notes": ["ε∞ is 5.12 and ε₀ is 64.6, and 1/ε∞ − 1/ε₀, as a mean over directions, is 0.180. The longitudinal polar modes that screen most lie between 21 and 100 meV. One mean stands for them only roughly.", "Electrons, at Γ: the conductivity mass is 2.2, and α uses ⟨√m⟩² = 1.9, over 3 bands. Summed over the polar modes, α is 3.97, and with a mean phonon of 59 meV the length √(ħ/2mω) is 5.9 Å. The polaron is bound by 246 meV, and its mass is 5.7. The bands' mixing, which is left out, would make the polaron heavier. By direction and band, the masses run from about 1.0 to 5.3 or more, so one mass stands for them only roughly. So heavy a carrier, with so short a length, may really be a small polaron, which this model doesn't describe. The band is no ellipsoid, and by a rough estimate its warping could change the polaron's mass by over a fifth. So the polaron's mass counts as no value. Another valley at H, 0.07 eV further from the gap, is left out.", "Holes, at a point near k = (0.27, 0, 0): the conductivity mass is 6.1, and α uses ⟨√m⟩² = 8.6, over 2 bands. Summed over the polar modes, α is 8.49, and with a mean phonon of 59 meV the length √(ħ/2mω) is 2.7 Å. The polaron is bound by 618 meV, and its mass is 300. The bands' mixing, which is left out, would make the polaron heavier. By direction and band, the masses run from about 5.0 to 17 or more, so one mass stands for them only roughly. The polaron's binding and mass count as no value, since so strongly coupled a carrier may well trap itself and hop, which a large polaron's model doesn't describe.", "Each band within 0.12 eV of an edge is calculated out to 0.4 Å⁻¹ from it, and interpolated smoothly between the calculated directions. The conductivity mass is from the carriers' mean squared speed in those bands, by Boltzmann's weights. Their kT is set to two fifths of the phonons' energy, so that a parabolic band's current would be carried at that energy.", "For the coupling and the range of masses, a band is taken as a parabola in each direction, which understates α and the polaron's mass where it flattens further out. Where it doesn't reach the phonons' energy, the parabola is fitted where it comes nearest to that, and is rough. In the coupling, a split-off band counts by its Boltzmann factor at 300 K, or is left out if it's over 0.04 eV away and flat in some direction. A polaron's mass is the conductivity mass times the factor that Feynman's whole solution gives for the ellipsoid that best fits its band."]}, "run_times": {"this_property": ["r²SCAN DFPT Γ-point phonons, permittivity and Born charges with their ground state (48 atoms, 3×3×3 k-mesh, further k-points of its own for the field's response): 2.3 min on 16 vCPUs (AMD EPYC).", "r²SCAN single point with band energies, 2 runs (48 atoms, 3×3×3 k-mesh): 34 s (bands at 56 k-points) and 49 s (bands at 99 k-points) on 16 vCPUs (AMD EPYC).", "r²SCAN single point with band energies, 4 runs (48 atoms, 3×3×3 k-mesh): from 11 s to 22 s (both of those: bands at 2 k-points) on 4 vCPUs (AMD EPYC), summing to 67 s.", "Together these used 63 vCPU-minutes."]}}